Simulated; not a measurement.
{"formula": "LiTaO3", "space_group": "R3c", "property": "a dopant's or impurity's charge states, levels and formation energy", "of": {"defect": "Zn on Li's site"}, "series": ["Guests on Li's site in LiTaO3 (R3c)", "Zn on Li's site in different crystals"], "results": {"r²SCAN": {"method": {"name": "r²SCAN supercell at one k-point, searched from several starting structures in PBEsol, corrected for its size, and set against HSE06's band edges, with the energies of the states that are stable or nearly so from a larger supercell of 190 atoms", "program": "VASP 6.6.1 for the supercells and the alignment of the band edges, and our DFT code for the host's permittivities, gap in HSE06 and competing phases, with our own scripts for the search, the relaxations and the size correction", "known_error": "As it's run here, 16 levels of single donors were 0.12 eV from measured ones on average, or 39% of their mean depth. It gave no value for 4 more, which may be the harder ones. The tests of the method as it's run here weren't blind: the calculation, and our rules for which values count, were refined after results on those cases had been seen, though nothing was fitted to them. With earlier builds and no larger supercell, a blind test missed our pass mark on 20 donors, whose depths were 0.15 eV from measured ones on average (75% of the mean depth). Formation energies were checked only for 8 interstitial 3d metals in Si, and were 0.43 eV (16%) from measured ones on average, and mostly too low.", "formation_energies": "They are VASP's, all lowered by 0.07 eV, which is our DFT code's difference from it on single points at a charge of +1, each with its own elements. That is because VASP's PAW files here are lighter."}, "values": {"host_band_gap_in_HSE06_eV": 5.44, "stable_charges": [1, 0], "further_charges_may_be_stable": true, "transition_levels": [{"charges": "+1/0", "above_valence_band_eV": null, "below_conduction_band_eV": null}], "formation_energy_with_fermi_level_at_valence_band_top_eV": {"+1": -3.73, "0": null}, "formation_energy_with_fermi_level_in_mid_gap_eV": -1.01, "growth_for_these_energies": {"favours_the_defect": "most", "chemical_potentials_from_elements_at_0_K_eV": {"Zn": 0.0, "Li": -2.16}, "in_equilibrium_with": ["elemental Zn", "solid ZnTa₂O₆ from the Materials Project"]}, "unpaired_electrons": {"+1": 0, "0": 1}}, "bader_charges": {"method": "Bader's partition of r²SCAN's density in our DFT code, on VASP's structures and spins, in units of e. They are usually much smaller than formal charges.", "by_the_cell's_charge": {"+1": {"guest": 1.38, "atom_that_it_replaces": 0.91, "nearest_neighbours": [{"element": "O", "count": 6, "mean_charge": -1.31, "in_the_perfect_crystal": -1.32}]}}}, "second_code": {"method": "Our DFT code repeated the stable states in r²SCAN as single points on VASP's structures and spins, with its own PAW files and its own energies of the elements. It then searched each for a lower electronic state, with the spin free and the atoms held. The structures, the band edges, any change in a larger supercell and any hydrogen-like estimate are taken from the first calculation, so those aren't checked. For a localised carrier only the closed shell at its structure was repeated, since its energy is taken from that.", "formation_energy_from_the_elements_in_mid_gap": {"VASP_eV": 1.22, "dft_eV": 1.15, "difference_as_percent": -5.8}, "search_by_charge": {"+1": "It found no state more than 0.05 eV lower."}}}, "HSE06": {"method": {"name": "HSE06 supercell at one k-point, with the atoms relaxed from where r²SCAN left them after a search in PBEsol, and corrected for its size, with r²SCAN's changes of energy in a larger supercell of 190 atoms", "program": "Our DFT code, after the semilocal runs in VASP 6.6.1, with our own scripts for the search, the relaxations and the size correction", "known_error": "As it's run here, 19 levels of single donors were 0.10 eV from measured ones on average, or 32% of their mean depth. It gave no value for 1 more, which may be the harder ones. The tests of the method as it's run here weren't blind: the calculation, and our rules for which values count, were refined after results on those cases had been seen, though nothing was fitted to them. With an earlier build of VASP, no larger supercell and the atoms held, a blind test missed our pass mark on 20 donors, whose depths were 0.13 eV from measured ones on average (59% of the mean depth)."}, "values": {"host_band_gap_eV": 5.43, "stable_charges": [1, 0], "further_charges_may_be_stable": true, "transition_levels": [{"charges": "+1/0", "above_valence_band_eV": 5.24, "below_conduction_band_eV": 0.18, "doubt": "One of its states may have a widely spread carrier, so it is less sure"}]}}, "DD-RSH-CAM": {"method": {"name": "DD-RSH-CAM supercell at one k-point, with the atoms relaxed from where r²SCAN left them after a search in PBEsol, and corrected for its size, with r²SCAN's changes of energy in a larger supercell of 190 atoms", "program": "Our DFT code, after the semilocal runs in VASP 6.6.1, with our own scripts for the search, the relaxations and the size correction", "known_error": "As it's run here, 20 levels of single donors were 0.15 eV from measured ones on average, or 50% of their mean depth, and mostly too deep. The tests of the method as it's run here weren't blind: the calculation, and our rules for which values count, were refined after results on those cases had been seen, though nothing was fitted to them. With an earlier build of VASP, no larger supercell and the atoms held, a blind test missed our pass mark on 17 donors, whose depths were 0.19 eV from measured ones on average (79% of the mean depth)."}, "values": {"host_band_gap_eV": 6.54, "stable_charges": [1, 0], "further_charges_may_be_stable": true, "transition_levels": [{"charges": "+1/0", "above_valence_band_eV": 6.17, "below_conduction_band_eV": 0.37}], "capture_of_a_carrier": {"charge_before": 0, "captures": "hole", "zero_phonon_line_eV": 6.17, "relaxation_energy_eV": 0.77, "mean_phonon_energy_meV": 96, "huang_rhys_factor": 8.0, "classical_barrier_to_nonradiative_capture_eV": 9.43, "emission_peak_if_radiative_eV": 5.39, "emission_width_at_300_K_eV": 0.66}}}}, "agreement": "The functionals r²SCAN, HSE06 and DD-RSH-CAM agree that this defect can turn positive (a donor level), and that it is stable at a charge of +1 and 0. A level counts here however deep it is, and needn't dope the crystal. Further charges may be stable in each. The one level that can be compared is (+1/0): HSE06 and DD-RSH-CAM put it 97% and 94% of the way up their gaps, and differ by 3% of the gap. Levels that aren't settled in r²SCAN are left out of this comparison, and may differ more. These results aren't independent: the hybrids start from r²SCAN's structures and spins, or from each other's, and try no other charge, and r²SCAN takes HSE06's band edges.", "formation_energy_from_the_elements_in_mid_gap": {"about": "The guest comes from its element at 0 K, and any atom that it replaces returns to its own, so no compound limits their chemical potentials. The Fermi level is in the middle of HSE06's gap, and each method has its own lowest charge there. The elements have r²SCAN's structures and magnetic orders in each method, but for weak moments and moves worth under 0.05 eV, and any change that r²SCAN found in a larger supercell is added in each. Unless it's noted otherwise, the r²SCAN and rev-vdW-DF2 values are VASP's, shifted by our DFT code's difference from it on single points in r²SCAN. The HSE06 value comes from the same code and supercells as its levels, with no dispersion forces. The rev-vdW-DF2 value comes from single points in VASP on r²SCAN's structures and spins, at each charge within 0.5 eV of the lowest in r²SCAN. HSE06's and rev-vdW-DF2's formation energies haven't been checked against measurements.", "r²SCAN": {"program": "VASP, shifted towards our DFT code", "charge": 1, "energy_eV": 1.15}, "HSE06": {"program": "our DFT code", "charge": 1, "energy_eV": 1.05, "by_charge_with_fermi_level_at_valence_band_top_eV": {"+1": -1.67, "0": 3.58}}, "rev-vdW-DF2": {"program": "VASP, shifted towards our DFT code", "charge": 1, "energy_eV": 1.36}, "agreement": {"on_the_sign": "they agree", "spread_eV": 0.31, "spread_as_percent_of_the_mean_size": 26}}, "explaining_quantities": {"about": "These are for the first supercell, and the charges that came out stable, except those whose energy is only an estimate. Each functional relaxes from the last one's structure, and stops once it's predicted to gain under 8 meV more (16 in r²SCAN, after its first step), so distances may be a few hundredths of an Å off its own minimum, or still the last one's. One k-point can split bonds that should be equal, by as much as 6% for a soft centre in a narrow gap, and so a splitting of that size doesn't show a real distortion. A guest's move off its site may be false too. Orbitals are Kohn–Sham ones at the supercell's one k-point, which misses the band edges, and count from that functional's own valence-band top with no correction for the cell's charge, so they aren't transition levels. The nearest atoms needn't all be bonded.", "host_band_edges_on_r²SCAN's_structure_with_the_mean_potentials_aligned": {"r²SCAN": {"valence_band_top_eV": 0.0, "conduction_band_bottom_eV": 4.33}, "HSE06": {"valence_band_top_eV": -0.72, "conduction_band_bottom_eV": 4.71}}, "host_static_permittivity_in_r²SCAN_principal_values": [34.2, 39.5, 39.5], "r²SCAN": {"moments_and_shares": "within VASP's atomic spheres", "nearest_atoms_of_the_replaced_atom_Å": {"O": [2.03, 2.03, 2.03, 2.27, 2.28, 2.28]}, "by_charge": {"+1": {"no_atom_moved_in_this_functional": true, "nearest_atoms_Å": {"O": [2.0, 2.0, 2.0, 2.27, 2.27, 2.28]}, "guest_off_its_site_Å": 0.03, "largest_move_of_a_host_atom_Å": 0.05, "the_cell's_moment_μB": 0, "highest_filled_orbital": {"eV": 0.01, "percent_on_the_guest": 9}, "lowest_empty_orbital": {"eV": 4.44, "percent_on_the_guest": 0}}, "0": {"is_settled": false, "nearest_atoms_Å": {"O": [1.97, 1.99, 1.99, 2.31, 2.33, 2.34]}, "guest_off_its_site_Å": 0.1, "largest_move_of_a_host_atom_Å": 0.07, "percent_of_the_trapped_carrier_on_the_guest": 1}}}, "HSE06": {"moments_and_shares": "Hirshfeld's and Voronoi's, in our DFT code", "nearest_atoms_of_the_replaced_atom_Å": {"O": [2.04, 2.04, 2.05, 2.28, 2.28, 2.29]}, "by_charge": {"+1": {"nearest_atoms_Å": {"O": [2.01, 2.01, 2.01, 2.28, 2.28, 2.28]}, "guest_off_its_site_Å": 0.04, "largest_move_of_a_host_atom_Å": 0.05, "the_cell's_moment_μB": 0, "highest_filled_orbital": {"eV": -0.01, "percent_on_the_guest": 3}, "lowest_empty_orbital": {"eV": 5.61, "percent_on_the_guest": 0}}, "0": {"nearest_atoms_Å": {"O": [1.99, 2.0, 2.01, 2.29, 2.3, 2.31]}, "guest_off_its_site_Å": 0.04, "largest_move_of_a_host_atom_Å": 0.08, "the_cell's_moment_μB": 1, "moment_on_the_guest_μB": 0.0, "highest_filled_orbital": {"eV": 4.96, "percent_on_the_guest": 0}, "lowest_empty_orbital": {"eV": 5.57, "percent_on_the_guest": 0}}}}, "DD-RSH-CAM": {"moments_and_shares": "Hirshfeld's and Voronoi's, in our DFT code", "nearest_atoms_of_the_replaced_atom_Å": {"O": [2.06, 2.06, 2.06, 2.28, 2.29, 2.3]}, "by_charge": {"+1": {"nearest_atoms_Å": {"O": [2.01, 2.01, 2.01, 2.27, 2.27, 2.27]}, "guest_off_its_site_Å": 0.02, "largest_move_of_a_host_atom_Å": 0.05, "the_cell's_moment_μB": 0, "highest_filled_orbital": {"eV": -0.02, "percent_on_the_guest": 1}, "lowest_empty_orbital": {"eV": 6.75, "percent_on_the_guest": 0}}, "0": {"nearest_atoms_Å": {"O": [1.98, 2.0, 2.01, 2.29, 2.32, 2.33]}, "guest_off_its_site_Å": 0.06, "largest_move_of_a_host_atom_Å": 0.08, "the_cell's_moment_μB": 1, "moment_on_the_guest_μB": 0.01, "highest_filled_orbital": {"eV": 5.26, "percent_on_the_guest": 1}, "lowest_empty_orbital": {"eV": 6.73, "percent_on_the_guest": 0}}}}}, "structure": {"host": {"relaxed_in": "r²SCAN", "relaxed_by": "our DFT code", "cell": {"a": 5.137, "c": 13.801}, "sites": [["Li", "6a", 0, 0, 0], ["Ta", "6a", 0, 0, 0.2171], ["O", "18b", 0.0471, 0.3436, 0.286]], "starting_structure": "a measured one from the Crystallography Open Database"}, "defect_in_r²SCAN": {"supercell_vectors_Å": [[5.137, -8.898, 0.0], [-5.137, -8.898, 0.0], [-5.137, -2.966, -9.201]], "the_16_nearest_atoms_from_the_guest_by_charge_Å": {"+1": [["O", -0.98, 1.62, -0.64], ["O", 1.9, 0.03, -0.63], ["O", -0.91, -1.67, -0.63], ["O", -1.55, 0.16, 1.65], ["O", 0.93, 1.26, 1.65], ["O", 0.64, -1.44, 1.65], ["Ta", 0.0, -0.01, 3.03], ["Ta", -2.61, 1.5, 0.72], ["Ta", 2.61, 1.5, 0.72], ["Ta", 0.0, -3.02, 0.72], ["O", -3.21, 0.05, -0.63], ["O", 1.65, 2.75, -0.62], ["O", 1.56, -2.81, -0.63], ["O", -1.65, -0.22, -2.92], ["O", 1.01, -1.33, -2.92], ["O", 0.64, 1.53, -2.93]], "0, not settled": [["O", 1.89, 0.08, -0.54], ["O", -0.93, -1.66, -0.57], ["O", -1.0, 1.63, -0.57], ["O", 0.62, -1.42, 1.71], ["O", -1.57, 0.17, 1.71], ["O", 0.91, 1.28, 1.74], ["Ta", 2.59, 1.5, 0.78], ["Ta", -0.02, 0.0, 3.1], ["Ta", -0.02, -3.02, 0.78], ["Ta", -2.64, 1.51, 0.79], ["O", 0.95, -1.29, -2.83], ["O", 1.63, 2.77, -0.55], ["O", 1.55, -2.82, -0.54], ["O", -3.23, 0.05, -0.56], ["O", 0.63, 1.55, -2.87], ["O", -1.69, -0.2, -2.86]]}}}, "notes": {"on all the methods": ["Charges from +1 to −1 were calculated, in a supercell of 80 atoms whose images lie 10.3 Å apart. There, at one mean-value k-point, away from Γ, VASP relaxed 16 defect structures with PBEsol, and then, with r²SCAN, the best at each charge that the defect held. A relaxation stops, often at its first step in the second functional, once it is predicted to gain under 4 meV more in the first or 8 meV in the second (16 after its first step), and that gain is counted. One that runs out of steps may have up to 50 meV left. The size correction (after Kumagai and Oba) uses a static permittivity of 34 to 39 by axis. Of the structures in PBEsol, 4 began from random distortions, at a charge of +1. Where PBEsol left other forms near the best there, the lowest few were relaxed in r²SCAN too. That stage found no clearly lower state that is counted.", "At a charge of −1 the extra electrons spread widely from each of the search's usual starting structures that settled in PBEsol, whose conduction band lies too low. So four distorted starting structures were relaxed again at a k-point where that band lies 0.28 eV higher. None gave a settled structure with those electrons localised in the gap. A DX centre isn't ruled out.", "Only the nearest neighbours are listed, so longer bonds may be left out.", "Every value leaves out spin–orbit coupling, which in r²SCAN narrows the host's gap by 0.12 eV (3%).", "The host was relaxed with its symmetry kept. On a coarser k-mesh that both codes took, VASP's gap with the supercell's PAW files differs from our DFT code's in HSE06 by −0.098 eV (−1.8%), and in DD-RSH-CAM by −0.198 eV (−3.0%). The conduction-band bottom is set by our DFT code's gap, so depths below it from VASP's cells would change by as much against VASP's own.", "DD-RSH-CAM's share of exact exchange comes from the electronic permittivity in r²SCAN, and wasn't made self-consistent. Fitted to the screening in the random-phase approximation on r²SCAN's bands, its inverse range is 1.42 Å⁻¹.", "The search can still miss a lower structure. In 91 settled defects of a random sample, twelve further random starting structures at each charge that they held lowered the least energy at some Fermi level by over 0.1 eV in 11, in r²SCAN's first supercell. The median of those falls was 0.4 eV (17% of the gap), and the largest 1.9 eV. Counting unstable charges too, 27 of 424 states fell by over 0.1 eV. This record's values include no such further random structures.", "To scale any error here, 0.1 eV is 1.8% of this crystal's gap in HSE06. The tests and other runs of ours that the methods' notes cite mostly used earlier builds of the programs."], "on r²SCAN": ["Aligned by the mean electrostatic potential, HSE06's valence-band top lies 0.72 eV below r²SCAN's, and its conduction-band bottom 0.38 eV above r²SCAN's, whose gap is 4.33 eV with the supercell's settings. Unless it is said below, a deep level stays put while those edges move, so its depth changes by that edge's shift.", "With r²SCAN, VASP also relaxed the states that are stable or nearly so in a larger supercell, of 190 atoms whose images lie 13.7 Å apart, and corrected them likewise. That changed their energies by −0.01 eV at +1 and −0.05 eV at 0 with the electron trapped. The results include those changes, while the structures are the first cell's. Any other charge takes the change of the nearest one that was repeated without a trapped carrier. Counting from the valence-band top, the first cell alone gave (+1/0) at 5.19 eV. Not all of that is settled.", "It isn't known whether the defect can turn negative.", "At a charge of +1, it has 6 O at 2.00 to 2.28 Å, where Li had 6 O at 2.04 to 2.28 Å. At a charge of 0 the defect has the localised electron. 44% of its orbital is on one Ta, with 22% in all on two more Ta nearby. The first Ta's 6 bonds to O, of 1.91 to 2.07 Å, change by between −0.01 and +0.07 Å.", "The following capture's numbers are only for information, and aren't settled, since the energy of one of its two charges isn't. At a charge of 0 the defect can capture a hole from the valence-band top, which frees 5.15 eV. The atoms then move, by 1.3 amu^½ Å in mass-weighted distance, and give 0.46 eV to phonons, so the emission peaks at 4.69 eV. That relaxation includes its change of −0.07 eV from the first supercell to the larger one in r²SCAN. Of the first supercell's 0.53 eV, 0.30 eV is the correction for the cell's size, mostly for the ions' polarisation beyond it. The motion and its forces are only those within the cell. By the forces that set off that motion, the phonons' mean energy is 88 meV, and so the Huang–Rhys factor is 5.2. That makes the band 0.47 eV wide at half its height in the cold, and 0.49 eV at 300 K. The two states' parabolas cross 11.9 eV up, which is the classical barrier to capture without light. Any error in HSE06's gap passes into these energies.", "At a charge of 0 the electron is loosely trapped. In our tests such ones came out up to 1.1 eV deeper than in HSE06, so that charge's energy and levels aren't settled.", "These numbers aren't settled, and are only for information. With the Fermi level at the valence-band top, the formation energy came out at 1.42 eV at a charge of 0. A localised carrier's energy is from an orbital of the distorted cell without it, and moves with its band edge from r²SCAN to HSE06. Counted from the valence-band top, the runs put the level (+1/0) at 5.15 eV.", "O₂ is taken as no richer than at 1000 K and 1 bar, and all else is at 0 K. With the Fermi level less than 3.73 eV above the valence-band top its energy is below zero, so it would form until it had pushed the Fermi level back.", "In such a compound of Ta, HSE06's gap may be too wide as well as too narrow, and the levels' depths err with it. The edges' error also passes into the formation energies of charged states, and of those with a shallow or localised carrier.", "The chemical potentials rest on energies at 0 K in r²SCAN, by our DFT code, of the elements, the host and any competing phases, each relaxed within its symmetry and searched for lower magnetic states in small cells. Those phases were picked from lists of known and predicted crystals by earlier calculations and learned potentials' estimates, so one may have been missed. Unmeasured cells that seem to be only the host with a little of the guest weren't counted."], "on HSE06": ["Our DFT code then relaxed the perfect cell and two of the defect's structures in HSE06, on the same lattice. The perfect cell's atoms moved by up to 0.02 Å, which gained 0.08 eV, and the defect's structures were given the same moves beforehand. The valence-band top and the gap of 5.43 eV are HSE06's by our DFT code for the crystal's own cell, whose atoms were relaxed likewise, but on a k-mesh and with its symmetry kept. That narrowed the gap by 0.01 eV.", "A carrier is widely spread in the hybrid. Such an electron's level is less sure.", "At each structure's end our DFT code searched for a lower electronic state, with the net spin free. The atoms were held in that search, so it can miss a state that is lower only once they have moved. For the states that count it found none more than 0.03 eV lower.", "With r²SCAN, VASP also relaxed the states that are stable or nearly so in a larger supercell, of 190 atoms whose images lie 13.7 Å apart, and corrected them likewise. That changed their energies by −0.01 eV at +1 and −0.05 eV at 0. HSE06 wasn't run in that cell, and its energies at those charges are given the same changes. Any other charge takes the change of the nearest one that was repeated without a trapped carrier. Where its own electron is spread and not trapped, that state takes the change of the one without it.", "As the Fermi level rises through the gap, the defect's charge goes from +1 to 0. (+1/0) lies 5.24 eV above the valence-band top and 0.18 eV below the conduction-band bottom. No negative state was found to be stable in the gap (but no starting structure put a second electron into the first one's distortion).", "Counting from the valence-band top, the study from r²SCAN's energies, in HSE06's gap of 5.44 eV on r²SCAN's structure, has (+1/0) at 5.15 eV. That study's energy at a charge of 0 isn't plain r²SCAN's, whose self-interaction tends to spread a carrier. The trapped electron's energy is taken from its orbital, as calculated in the same structure without that carrier. Not all of that study's levels are settled.", "At a charge of +1, it has 6 O at 2.01 to 2.28 Å, where Li had 6 O at 2.05 to 2.29 Å. At a charge of 0, with one unpaired electron and 89% of the atoms' spin on eight Ta, it has 6 O at 1.99 to 2.31 Å, where Li had 6 O at 2.05 to 2.29 Å.", "The defect's own relaxation in HSE06 gained 0.01 eV at +1 and 0.20 eV at 0. At a charge of 0 a carrier has a wide orbital, which in so small a cell gains up to 0.16 eV too much by exchange with itself, so it may be bound that much less.", "The following capture's numbers are only for information, and aren't settled, since a carrier has a wide orbital, which so small a cell confines. At a charge of 0 the defect can capture a hole from the valence-band top, which frees 5.24 eV. The atoms then move, by 1.7 amu^½ Å in mass-weighted distance, and give 0.41 eV to phonons, so the emission peaks at 4.84 eV. Of that relaxation, 0.26 eV is the correction for the cell's size, mostly for the ions' polarisation beyond it. The motion and its forces are only those within the cell. By the forces that set off that motion, the phonons' mean energy is 58 meV, and so the Huang–Rhys factor is 7.0. That makes the band 0.36 eV wide at half its height in the cold, and 0.40 eV at 300 K. The two states' parabolas cross 14.3 eV up, which is the classical barrier to capture without light. Any error in HSE06's gap passes into these energies.", "In such a compound of Ta, HSE06's gap may be too wide as well as too narrow, and the levels' depths err with it."], "on DD-RSH-CAM": ["Our DFT code then relaxed the perfect cell and two of the defect's structures in DD-RSH-CAM, on the same lattice. The perfect cell's atoms moved by up to 0.04 Å, which gained 0.30 eV, and the defect's structures were given the same moves beforehand. The valence-band top and the gap of 6.54 eV are DD-RSH-CAM's by our DFT code for the crystal's own cell, whose atoms were relaxed likewise, but on a k-mesh and with its symmetry kept. That narrowed the gap by 0.01 eV. DD-RSH-CAM's share of exact exchange falls from 100% at short range to 22% at long range, which is the inverse of the crystal's electronic permittivity, and is half way between at 0.3 Å. Where a band edge is made of d levels whose shell isn't full, DD-RSH-CAM's gap can be far too wide: by 1 to 3 eV in the monoxides from MnO to NiO (Liu et al., 2020, J. Phys.: Condens. Matter 32, 015502). In our tests it is 0.7 eV too wide in TiO₂, whose shell is empty, and in LiCoO₂, whose cobalt has no moment, it is 6.5 eV where HSE06 gives 4.2.", "At each structure's end our DFT code searched for a lower electronic state, with the net spin free. The atoms were held in that search, so it can miss a state that is lower only once they have moved. For the states that count it found none more than 0.03 eV lower.", "With r²SCAN, VASP also relaxed the states that are stable or nearly so in a larger supercell, of 190 atoms whose images lie 13.7 Å apart, and corrected them likewise. That changed their energies by −0.01 eV at +1 and −0.05 eV at 0. DD-RSH-CAM wasn't run in that cell, and its energies at those charges are given the same changes. Any other charge takes the change of the nearest one that was repeated without a trapped carrier. Where its own electron is spread and not trapped, that state takes the change of the one without it.", "As the Fermi level rises through the gap, the defect's charge goes from +1 to 0. (+1/0) lies 6.17 eV above the valence-band top and 0.37 eV below the conduction-band bottom. No negative state was found to be stable in the gap (but no starting structure put a second electron into the first one's distortion).", "Counting from the valence-band top, the study from r²SCAN's energies, in HSE06's gap of 5.4 eV, has (+1/0) at 5.15 eV. That puts (+1/0) 0.29 eV below HSE06's conduction-band bottom. That study's energy at a charge of 0 isn't plain r²SCAN's, whose self-interaction tends to spread a carrier. The trapped electron's energy is taken from its orbital, as calculated in the same structure without that carrier. Not all of that study's levels are settled.", "At a charge of +1, it has 6 O at 2.01 to 2.27 Å, where Li had 6 O at 2.06 to 2.29 Å. At a charge of 0, with one unpaired electron and 60% of the atoms' spin on one Ta, it has 6 O at 1.98 to 2.33 Å, where Li had 6 O at 2.06 to 2.29 Å.", "The defect's own relaxation in DD-RSH-CAM gained 0.01 eV at +1 and 0.06 eV at 0.", "At a charge of 0 the defect can capture a hole from the valence-band top, which frees 6.17 eV. The atoms then move, by 1.4 amu^½ Å in mass-weighted distance, and give 0.77 eV to phonons, so the emission peaks at 5.39 eV. Of that relaxation, 0.32 eV is the correction for the cell's size, mostly for the ions' polarisation beyond it. The motion and its forces are only those within the cell. By the forces that set off that motion, the phonons' mean energy is 96 meV, and so the Huang–Rhys factor is 8.0. That makes the band 0.64 eV wide at half its height in the cold, and 0.66 eV at 300 K. The two states' parabolas cross 9.4 eV up, which is the classical barrier to capture without light. Any error in DD-RSH-CAM's gap passes into these energies. Stiff modes rule the phonons' mean energy, so the Huang–Rhys factor is a lower bound. This hybrid's light, as it's calculated here, wasn't checked against measurement."]}, "run_times": ["HSE06 single point, with a search for lower states, in our DFT code, 2 runs (80 atoms): 132 to 482 s each on 8 vCPUs (AMD EPYC).", "HSE06 relaxation, with a search for lower states, in our DFT code, 3 runs (80 atoms): 239 to 3,070 s each on 8 vCPUs (AMD EPYC).", "HSE06 band edges of the host in our DFT code (10 atoms): 16 s on 16 vCPUs (AMD EPYC).", "HSE06 relaxation of the host's own cell in our DFT code (10 atoms): 72 s on 8 vCPUs (Intel Xeon).", "HSE06 band edges of the host in our DFT code (10 atoms): 183 s on 8 vCPUs (Intel Xeon).", "DD-RSH-CAM single point, with a search for lower states, in our DFT code, 2 runs (80 atoms): 613 to 828 s each on 8 vCPUs (AMD EPYC, Intel Xeon).", "DD-RSH-CAM relaxation, with a search for lower states, in our DFT code, 3 runs (80 atoms): 610 to 2,962 s each on 8 vCPUs (AMD EPYC).", "DD-RSH-CAM band edges of the host in our DFT code (10 atoms): 32 s on 16 vCPUs (AMD EPYC).", "DD-RSH-CAM relaxation of the host's own cell in our DFT code (10 atoms): 115 s on 8 vCPUs (AMD EPYC).", "DD-RSH-CAM band edges of the host in our DFT code (10 atoms): 120 s on 8 vCPUs (AMD EPYC).", "HSE06 single point of a reference in our DFT code, 2 runs (1 to 2 atoms): 10 to 28 s each on 8 vCPUs (AMD EPYC).", "r²SCAN single point, with a search for lower states, in our DFT code, 3 runs (80 atoms): 55 to 76 s each on 8 vCPUs (AMD EPYC, Intel Xeon).", "r²SCAN single point of a reference in our DFT code, 2 runs (1 to 2 atoms): 3 to 6 s each on 8 vCPUs (AMD EPYC)."]}